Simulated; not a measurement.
{"formula": "RbTlRuBr6", "space_group": "P312", "property": "orbital make-up of the electronic states", "method": {"name": "r²SCAN+rVV10, with Löwdin's projections of the states", "program": "our DFT code", "known_error": "In our tests on 61 crystals, our DFT code and VASP agreed within 0.05 eV on a centre and 1 point on a share nine times in ten, but another choice of orbitals often changes a share by 10 to 60% of itself, and typically moves a centre by 0.1 eV, or by 0.3 for an early metal's d and 0.7 for a metal's p."}, "notes": ["Our DFT code projects the states on free atoms' orbitals, made orthogonal by Löwdin's method, and our own script averages over energy, so counts and shares are approximate.", "A shell's centre is the mean energy of the middle 80% of its filled states, over all its element's atoms, and its marks are the means around their 10% and 90% points. Its count includes its share of the bonds, so a formally empty shell has one too.", "Energies are from the valence-band top, and states are counted down to −12 eV, or −17 for Rb 4p, Tl 6s, Tl 6p and Br 4p. A shell may have gaps between its marks, so its centre is a mean and needn't be a level. Weight in a distant band can pull a mark far out, and the centre too.", "The shares of the highest filled and the lowest empty state are means over any states that are degenerate with them. Those within 0.3 eV can differ, since a flatter band nearby can outweigh that state.", "The rest of the states lies in shells that aren't named, such as most elements' outer s, or in no orbital, as between the atoms. Most metals' empty p shells aren't projected on, so their neighbours' counts and shares take in part of that weight.", "These states are calculated without spin–orbit coupling, which would split Br 4p, Rb 4p and Tl 6p."], "caution": "The crystal's structure or ground state is in some doubt; see the notes after the results.", "values": {"filled_shells": {"Rb 4p": {"electrons_per_atom": 6.0, "centre_eV": -10.59, "lower_mark_eV": -10.6, "upper_mark_eV": -10.5}, "Tl 6s": {"electrons_per_atom": 1.4, "centre_eV": -5.53, "lower_mark_eV": -8.4, "upper_mark_eV": -0.8}, "Tl 6p": {"electrons_per_atom": 1.2, "centre_eV": null, "lower_mark_eV": null, "upper_mark_eV": -2.0}, "Ru 4d": {"electrons_per_atom": 6.9, "centre_eV": -1.7, "lower_mark_eV": -4.2, "upper_mark_eV": -0.1}, "Br 4p": {"electrons_per_atom": 5.3, "centre_eV": -2.85, "lower_mark_eV": -4.6, "upper_mark_eV": -1.4}}, "shares_within_0.3_eV_of_the_valence_band_top_percent": {"Ru 4d": 73, "Br 4p": 24, "Tl 6p": 1, "the rest": 2}, "shares_within_0.3_eV_of_the_conduction_band_bottom_percent": {"Br 4p": 46, "Tl 6s": 26, "Ru 4d": 24, "the rest": 3}, "shares_of_the_highest_filled_state_percent": {"Ru 4d": 70, "Br 4p": 28, "Tl 6p": 1, "the rest": 1}, "shares_of_the_lowest_empty_state_percent": {"Br 4p": 41, "Ru 4d": 26, "Tl 6s": 22, "the rest": 11}}, "structure": {"cell": {"a": 7.025, "c": 7.272}, "sites": [["Rb", "1a", 0, 0, 0], ["Tl", "1d", "1/3", "2/3", 0.5], ["Ru", "1f", "2/3", "1/3", 0.5], ["Br", "6l", 0.3806, 0.0393, 0.6993]], "relaxed_in": "r²SCAN+rVV10", "starting_structure": "a calculated one from the Alexandria database"}, "ground_state": {"method": "r²SCAN+rVV10", "program": "our DFT code", "energy_above_hull_meV_per_atom": 92, "magnetic_order": "none"}, "notes_on_the_results": {"notes": ["Part of Tl 6p lies far down, among the s bands, which pull its lower mark down to −15.2 eV, and can pull its centre too, which comes out at −6.70 eV, so neither is given as a value.", "The highest energy at which Rb 4p holds most of the states is −10.53 eV, and the next band begins 4.05 eV above that.", "The remaining notes are on the crystal's structure and ground state.", "At its size, the gap in r²SCAN+rVV10 is typically 20 to 40% too narrow, by our tests, and can be under half the real one."]}, "run_times": {"this_property": ["Our DFT code, r²SCAN+rVV10 single point with density of states (9 atoms, 100 k-points, 648-point k-mesh for the density of states): 19 s on 16 vCPUs (Intel Xeon)."]}}